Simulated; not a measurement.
{"formula": "HgSe", "space_group": "F-43m", "property": "relaxed structure and ground state", "method": {"name": "PBE0", "program": "dft", "in_general": "The crystal is relaxed with density functional theory in a plane-wave PAW code, using PBE0, a hybrid functional with a quarter of exact exchange, with spin. DFT starts from a learned potential's guess (PET-MAD or PET-OMat) where that lies near the starting structure, and from the starting structure too where the guess goes far. A few collinear magnetic orders are tried wherever a moment survives, and the relaxation keeps the starting symmetry unless such an order lowers it. All this is at 0 K, for perfectly ordered crystals, without zero-point energy, spin–orbit coupling, a Hubbard U or long-range dispersion forces. Here r²SCAN relaxes each crystal first and searches its magnetic orders. PBE0 then relaxes it again on a coarser k-mesh, and its energy is corrected to the usual mesh by the change that r²SCAN shows between the two. In HSE06, where we tested it, that leaves an error of about 2 meV per atom in an insulator, and up to 20 in a metal. Where both functionals give a crystal no moments and a gap of over 0.15 eV, and r²SCAN shows that the coarser mesh displaces its structure, that is corrected in the same way."}, "notes": ["PBE0 began from r²SCAN's result, and ran on a coarser k-mesh. Its energy is corrected to the usual mesh by the change that r²SCAN shows between the two, which in a metal leaves it uncertain by 5 to 20 meV per atom."], "caution": "Some of these results are doubtful; see the notes after them.", "values": {"volume_Å3_per_atom": 29.42, "density_g_per_cm3": 7.89, "formation_energy_eV_per_atom": -0.324, "magnetic_order": "none"}, "structure": {"cell": {"a": 6.174}, "sites": [["Hg", "4a", 0, 0, 0], ["Se", "4c", 0.25, 0.25, 0.25]], "relaxed_in": "PBE0", "starting_structure": "a measured one from the Crystallography Open Database", "before_relaxation": {"space_group": "F-43m", "cell": {"a": 6.072}, "sites": [["Hg", "4a", 0, 0, 0], ["Se", "4c", 0.25, 0.25, 0.25]]}}, "measured": ["Measured at an unlisted temperature: a = 6.084 Å (Earley, American Mineralogist 35, 337, 1950; COD 9000047). The relaxed volume is 4.5% larger.", "The calculation began from the structure of COD 1538962 (Inorganic Materials (USSR) 25, 198, 1989)."], "notes_on_the_results": {"notes": ["Relaxed HgSe: space group F-43m, 2 atoms in the primitive cell, 29.42 Å³ per atom, 7.89 g/cm³", "Neighbours: Hg has 4 Se at 2.67 Å [HgSe₄ tetrahedron]. Se has 4 Hg at 2.67 Å.", "Formation energy: −0.324 eV per atom, from bcc Hg (space group Im-3m; PBE0 puts this form 18 meV per atom lower than α-Hg) and trigonal Se (space group P3_121).", "Magnetism: no moments. No lower state with moments came from a search in r²SCAN.", "r²SCAN had relaxed the crystal to 29.55 Å³ per atom.", "Band gap (PBE0): not settled. The run ends with no gap, but an unscreened hybrid keeps a slight overlap of bands that its start had, so a gap of a few tenths of an eV isn't ruled out."]}, "run_times": {"this_calculation": ["r²SCAN single point, 6 runs (2 atoms): from 3 s (1,024 k-points, light settings) to 12 s (1,024 k-points, spin-polarised, light settings) on 4 vCPUs (Intel Xeon), summing to 35 s.", "r²SCAN relaxation, 2 runs (2 atoms): 24 s (15×15×15 k-mesh, 3 steps) and 27 s (12×12×12 k-mesh, 4 steps) on 4 vCPUs (Intel Xeon).", "PBE0 relaxation (2 atoms, 9×9×9 k-mesh, 4 steps): 2.9 min on 16 vCPUs (Intel Xeon).", "Together these used 53 vCPU-minutes."]}}